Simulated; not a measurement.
{"material": "Sc₃CoC₄ on AlN(0001)", "family": "contacts to nitride semiconductors", "design": {"semiconductor": "AlN", "face": "(0001)", "contact": "Sc3CoC4"}, "name": "Sc₃CoC₄ on AlN(0001)", "semiconductor": "AlN", "semiconductor_face": "(0001)", "contact": "Sc3CoC4", "contact_structure": "relaxed from COD 4109719", "contact_space_group": "Immm", "spin": "none, so any magnetic order is left out", "terminating_element": null, "segregated_element": null, "method": "Periodic cells of alternating semiconductor and contact, each with two interfaces and its own orientation of the contact, which takes the strain. The learned potential PET-MAD chose each cell's endings and arrangement. Our DFT code then relaxed all but the semiconductor's middle in r²SCAN (PAW, 480 eV). A barrier joins r²SCAN's Fermi level to the bulk's HSE06 band edges through the electrostatic potential in that middle, with spin–orbit coupling in the valence edge. It is the named face's, and the interface energy is the mean of that face's and the opposite one's. The interface energy is against the bulk semiconductor and the strained contact, whose strain energy is the learned potential's, at the chemical potentials given, which are in the middle of any range that is left free, and against the pure element for any added atoms. That with no reservoir has each cell at the potentials that favour it least, of those that the two crystals allow. A relaxation has settled once its forces are under 0.12 eV/Å and the next step promises under 0.03 eV, or once they are under 0.35 eV/Å and two steps have gained under 0.03 eV.", "check_against_measurements": {"summary": "This method failed its comparison with measurements on such contacts. Against published electron barriers of 13 contacts on GaN and AlN, it was 1.16 eV off (root mean square), though studies of n-type and p-type layers differ by more than that among themselves. Within one study, the difference between two contacts was 1.00 eV off, which is worse than the 0.42 eV of predicting none. AlGaN₂, BN, most compounds and interface energies are unchecked. That comparison came before the search was made to favour stoichiometric faces, and a rerun of most of its cases was still worse than predicting none. The calculated gaps of GaN and AlN are 3.15 and 5.61 eV, against a measured 3.43 (Liu et al., MRS Proceedings) and 6.02 (Physical Review B 82, 075208, 2010). So these values are this method's, and aren't known to be a real contact's.", "properties": {}}, "notes": ["on this polar face the barrier is rough, as the potential's slope in the semiconductor's middle is followed in a straight line to the face", "every interface is clean and at 0 K; the search lets the outer 3 to 4 Å of each crystal mix, which for a reactive metal can take up most or all of the contact, as that may be only 11 Å thick", "the search is short and can miss the lowest arrangement, and the barriers have no image lowering or band bending", "the k-mesh is shifted to leave out the zone's centre, so states at a band's very edge aren't sampled; a negative barrier means that the Fermi level lies in the band, and its size is rough", "VASP supplied the band edges' small steps from the k-mesh to the true extrema, and the spin–orbit shift", "in choosing the cells, any more or less N than a stoichiometric face has was priced at whichever end of the semiconductor's range of chemical potentials favours it least", "the search could add or remove outer atoms, so the element that meets the contact needn't be the one that usually ends this face"], "electron_barrier_eV": 2.28, "hole_barrier_eV": 3.33, "hse06_band_gap_eV": 5.61, "interface_energy_J_per_m2": 1.82, "interface_energy_with_no_reservoir_J_per_m2": 2.57, "values_are": "means over the cells", "cells_without_a_result": 0, "barrier_standard_error_eV": 0.28, "barrier_standard_error_is": "from these cells' scatter", "chemical_potentials_against_the_elements_eV": {"Al": -1.63, "N": -1.63, "Sc": -0.54, "Co": -1.63, "C": -0.41}, "cells": [{"contact_face": "(001)", "contact_strains_percent": [1.6, -2.8], "area_angstrom2": 58.5, "formula": "C48Al63Co9N63Sc37", "electron_barrier_eV": 2.55, "hole_barrier_eV": 3.06, "interface_energy_J_per_m2": 1.66, "rough_electron_barrier_at_the_opposite_face_eV": 2.11, "k_mesh": [6, 4, 1], "largest_force_eV_per_angstrom": 0.102, "relaxation_settled": true, "thickest_mixed_layer_angstrom": 0.0, "contact_atoms": 94, "contact_atoms_over_3.6_angstrom_from_the_semiconductors": 71, "structure_from_the_learned_potential": {"lattice_angstrom": [[0.0, 5.38, 0.0], [-10.871, -2.69, 0.0], [-4.064, 1.253, 40.902]], "species": ["Sc", "Sc", "Sc", "Sc", "C", "C", "C", "C", "C", "C", "C", "C", "Co", "Sc", "Sc", "Sc", "Sc", "Sc", "N", "N", "N", "N", "N", "N", "N", "Al", "Al", "Al", "Al", "Al", "Al", "Al", "N", "N", "N", "N", "N", "N", "N", "Al", "Al", "Al", "Al", "Al", "Al", "Al", "N", "N", "N", "N", "N", "N", "N", "Al", "Al", "Al", "Al", "Al", "Al", "Al", "N", "N", "N", "N", "N", "N", "N", "Al", "Al", "Al", "Al", "Al", "Al", "Al", "N", "N", "N", "N", "N", "N", "N", "Al", "Al", "Al", "Al", "Al", "Al", "Al", "N", "N", "N", "N", "N", "N", "N", "Al", "Al", "Al", "Al", "Al", "Al", "Al", "N", "N", "N", "N", "N", "N", "N", "Al", "Al", "Al", "Al", "Al", "Al", "Al", "N", "N", "N", "N", "N", "N", "N", "Al", "Al", "Al", "Al", "Al", "Al", "Al", "N", "N", "N", "N", "N", "N", "N", "Al", "Al", "Al", "Al", "Al", "Al", "Al", "C", "C", "C", "C", "C", "C", "C", "C", "Sc", "Sc", "Sc", "Sc", "Sc", "Sc", "Sc", "Sc", "C", "C", "C", "C", "C", "C", "C", "C", "Co", "Co", "Co", "Co", "Sc", "Sc", "Sc", "Sc", "C", "C", "C", "C", "C", "C", "C", "C", "Sc", "Sc", "Sc", "Sc", "Sc", "Sc", "Sc", "Sc", "C", "C", "C", "C", "C", "C", "C", "C", "Co", "Co", "Co", "Co", "Sc", "Sc", "Sc", "Sc", "C", "C", "C", "C", "C", "C", "C", "C", "Sc", "Sc", "Sc", "Sc"], "cartesian_positions_angstrom": [[-5.77, 3.723, -14.472], [-8.617, 1.627, -14.47], [-3.211, 0.247, -14.419], [-0.281, 2.298, -14.412], [-8.966, -0.574, -13.817], [-10.843, 1.727, -13.759], [-5.441, 0.487, -13.76], [-6.338, 1.584, -13.758], [-3.49, 3.492, -13.726], [-8.004, -1.56, -13.728], [-0.706, 0.195, -13.51], [-2.685, 2.323, -13.457], [-7.267, 2.634, -12.416], [-1.66, 3.893, -12.277], [-4.652, 2.108, -12.243], [-7.134, 0.063, -12.19], [-9.613, -1.882, -12.012], [-1.726, 1.148, -11.813], [-7.829, 2.664, -10.446], [-9.29, -0.136, -10.391], [-0.059, 0.029, -10.376], [-3.022, 0.069, -10.35], [-1.556, 2.73, -10.278], [-6.236, -0.004, -10.274], [-4.645, 2.688, -10.219], [-9.337, 1.677, -9.785], [-4.637, -0.863, -9.762], [-6.255, 1.803, -9.709], [-7.759, -0.965, -9.641], [-10.845, -0.861, -9.613], [-1.548, 4.514, -9.566], [-3.136, 1.837, -9.556], [-9.327, 1.771, -7.869], [-4.639, -0.875, -7.827], [-6.235, 1.802, -7.808], [-7.768, -0.924, -7.778], [-10.871, -0.897, -7.762], [-1.548, 4.485, -7.73], [-3.099, 1.8, -7.72], [-6.202, 0.001, -7.202], [-4.683, 2.714, -7.186], [-7.779, 2.667, -7.174], [-9.306, -0.003, -7.169], [-10.848, 2.682, -7.161], [-3.12, 0.0, -7.137], [-1.548, 2.688, -7.12], [-9.314, 0.002, -5.289], [-6.212, -0.001, -5.303], [-7.774, 2.682, -5.29], [-3.109, -0.002, -5.266], [-4.668, 2.695, -5.293], [0.01, -0.003, -5.283], [-1.549, 2.688, -5.257], [0.007, 1.791, -4.666], [-7.76, -0.899, -4.68], [-9.315, 1.789, -4.662], [-4.666, -0.897, -4.67], [-6.214, 1.79, -4.678], [-1.551, 4.486, -4.664], [-3.115, 1.796, -4.669], [0.0, 1.793, -2.781], [-7.765, -0.897, -2.781], [-9.318, 1.793, -2.781], [-4.659, -0.897, -2.781], [-6.212, 1.793, -2.781], [-1.553, 4.483, -2.781], [-3.106, 1.793, -2.781], [-9.318, 0.0, -2.193], [-6.212, 0.0, -2.193], [-7.765, 2.69, -2.193], [-3.106, 0.0, -2.193], [-4.659, 2.69, -2.193], [0.0, 0.0, -2.193], [-1.553, 2.69, -2.193], [-9.318, 0.0, -0.294], [-6.212, 0.0, -0.294], [-7.765, 2.69, -0.294], [-3.106, 0.0, -0.294], [-4.659, 2.69, -0.294], [0.0, 0.0, -0.294], [-1.553, 2.69, -0.294], [0.0, 1.793, 0.294], [-7.765, -0.897, 0.294], [-9.318, 1.793, 0.294], [-4.659, -0.897, 0.294], [-6.212, 1.793, 0.294], [-1.553, 4.483, 0.294], [-3.106, 1.793, 0.294], [0.0, 1.793, 2.193], [-7.765, -0.897, 2.193], [-9.318, 1.793, 2.193], [-4.659, -0.897, 2.193], [-6.212, 1.793, 2.193], [-1.553, 4.483, 2.193], [-3.106, 1.793, 2.193], [-9.318, 0.0, 2.781], [-6.212, 0.0, 2.781], [-7.765, 2.69, 2.781], [-3.106, 0.0, 2.781], [-4.659, 2.69, 2.781], [0.0, 0.0, 2.781], [-1.553, 2.69, 2.781], [-9.326, 0.002, 4.693], [-6.205, -0.005, 4.68], [-7.762, 2.688, 4.686], [-3.102, -0.003, 4.7], [-4.652, 2.686, 4.688], [-0.009, 0.003, 4.688], [-1.555, 2.694, 4.694], [-0.012, 1.791, 5.269], [-7.762, -0.892, 5.241], [-9.326, 1.804, 5.249], [-4.656, -0.904, 5.268], [-6.202, 1.786, 5.251], [-1.551, 4.482, 5.286], [-3.101, 1.791, 5.274], [-7.765, -0.884, 7.142], [-9.323, 1.822, 7.158], [-6.201, 1.775, 7.157], [-3.094, 1.788, 7.189], [-4.664, -0.916, 7.185], [-0.015, 1.792, 7.192], [-1.54, 4.486, 7.225], [-9.324, 0.021, 7.676], [-7.745, 2.701, 7.675], [-6.216, -0.012, 7.735], [-4.654, 2.663, 7.753], [-3.12, -0.006, 7.762], [-1.558, 2.689, 7.787], [-10.858, -2.677, 7.782], [-9.323, 0.06, 9.562], [-7.717, 2.72, 9.574], [-4.657, 2.623, 9.67], [-3.144, -0.026, 9.671], [-6.256, -0.039, 9.684], [-1.548, 2.703, 9.751], [-10.811, -2.662, 9.795], [-7.867, -0.895, 10.137], [-9.186, 1.802, 10.172], [-6.234, 1.766, 10.234], [-4.689, -0.969, 10.248], [-1.571, 4.528, 10.273], [-10.814, -0.816, 10.293], [-3.086, 1.757, 10.325], [-9.07, -0.939, 12.253], [-6.66, 1.606, 12.253], [-10.369, -0.525, 12.266], [-8.003, 1.782, 12.271], [-2.266, 0.724, 12.3], [-1.676, 4.908, 12.304], [-4.779, 4.16, 12.317], [-3.758, 3.31, 12.363], [-1.632, 2.775, 12.9], [-10.025, 2.297, 12.93], [-4.514, 1.062, 12.965], [-7.052, -1.26, 12.961], [-9.818, -0.474, 14.475], [-7.23, 1.534, 14.493], [-1.773, 0.185, 14.527], [-4.407, 3.619, 14.567], [-9.468, 1.661, 15.202], [-7.579, -0.579, 15.21], [-3.987, 0.358, 15.224], [-10.353, 2.791, 15.205], [-6.704, 3.658, 15.223], [-4.906, 1.465, 15.233], [-2.161, 3.432, 15.25], [-1.256, 2.337, 15.243], [-5.811, 2.559, 16.71], [-3.072, 4.581, 16.735], [-8.522, 0.543, 16.705], [-0.365, 1.224, 16.704], [-5.804, -0.124, 16.724], [-3.09, 1.885, 16.752], [-8.526, 3.23, 16.718], [-0.359, 3.906, 16.731], [-4.908, 1.44, 18.208], [-2.182, 3.464, 18.212], [-7.623, -0.574, 18.195], [-10.33, 2.792, 18.197], [-6.709, 3.681, 18.196], [-3.99, 0.314, 18.213], [-9.414, 1.666, 18.199], [-1.264, 2.34, 18.207], [-7.162, 1.551, 18.977], [-4.452, 3.567, 18.982], [-9.878, -0.465, 18.975], [-1.72, 0.209, 18.982], [-4.449, 0.874, 20.455], [-1.729, 2.897, 20.453], [-7.163, -1.136, 20.451], [-9.871, 2.226, 20.448], [-6.698, 0.994, 21.23], [-3.995, 3.004, 21.229], [-9.412, -1.019, 21.224], [-1.263, 5.029, 21.221], [-4.91, 4.126, 21.233], [-2.183, 0.77, 21.225], [-7.608, 2.121, 21.229], [-10.327, 0.103, 21.222], [-5.806, -0.136, 22.722], [-3.094, 1.884, 22.704], [-8.506, 3.246, 22.711], [-0.356, 3.915, 22.691], [-5.807, 2.553, 22.724], [-3.092, 4.574, 22.704], [-8.508, 0.553, 22.716], [-0.364, 1.218, 22.694], [-4.891, 4.122, 24.22], [-2.207, 0.761, 24.184], [-7.631, 2.106, 24.229], [-10.313, 0.109, 24.18], [-6.713, 0.986, 24.234], [-3.974, 3.01, 24.208], [-9.389, -1.001, 24.187], [-1.286, 5.027, 24.185], [-7.13, -1.161, 24.972], [-4.467, 0.881, 24.945], [-9.91, 2.266, 24.92], [-1.693, 2.885, 24.881]]}, "structure_relaxed_in_r2scan": {"lattice_angstrom": [[0.0, 5.38, 0.0], [-10.871, -2.69, 0.0], [-4.121, 1.33, 40.927]], "species": ["Sc", "Sc", "Sc", "Sc", "C", "C", "C", "C", "C", "C", "C", "C", "Co", "Sc", "Sc", "Sc", "Sc", "Sc", "N", "N", "N", "N", "N", "N", "N", "Al", "Al", "Al", "Al", "Al", "Al", "Al", "N", "N", "N", "N", "N", "N", "N", "Al", "Al", "Al", "Al", "Al", "Al", "Al", "N", "N", "N", "N", "N", "N", "N", "Al", "Al", "Al", "Al", "Al", "Al", "Al", "N", "N", "N", "N", "N", "N", "N", "Al", "Al", "Al", "Al", "Al", "Al", "Al", "N", "N", "N", "N", "N", "N", "N", "Al", "Al", "Al", "Al", "Al", "Al", "Al", "N", "N", "N", "N", "N", "N", "N", "Al", "Al", "Al", "Al", "Al", "Al", "Al", "N", "N", "N", "N", "N", "N", "N", "Al", "Al", "Al", "Al", "Al", "Al", "Al", "N", "N", "N", "N", "N", "N", "N", "Al", "Al", "Al", "Al", "Al", "Al", "Al", "N", "N", "N", "N", "N", "N", "N", "Al", "Al", "Al", "Al", "Al", "Al", "Al", "C", "C", "C", "C", "C", "C", "C", "C", "Sc", "Sc", "Sc", "Sc", "Sc", "Sc", "Sc", "Sc", "C", "C", "C", "C", "C", "C", "C", "C", "Co", "Co", "Co", "Co", "Sc", "Sc", "Sc", "Sc", "C", "C", "C", "C", "C", "C", "C", "C", "Sc", "Sc", "Sc", "Sc", "Sc", "Sc", "Sc", "Sc", "C", "C", "C", "C", "C", "C", "C", "C", "Co", "Co", "Co", "Co", "Sc", "Sc", "Sc", "Sc", "C", "C", "C", "C", "C", "C", "C", "C", "Sc", "Sc", "Sc", "Sc"], "cartesian_positions_angstrom": [[-5.742, 3.762, -14.478], [-8.591, 1.64, -14.489], [-3.184, 0.266, -14.399], [-0.244, 2.32, -14.413], [-8.913, -0.532, -13.804], [-10.792, 1.772, -13.732], [-5.417, 0.533, -13.756], [-6.323, 1.599, -13.735], [-3.464, 3.524, -13.674], [-7.975, -1.536, -13.707], [-0.722, 0.229, -13.538], [-2.649, 2.335, -13.488], [-7.208, 2.654, -12.421], [-1.604, 3.908, -12.306], [-4.611, 2.123, -12.22], [-7.178, 0.115, -12.133], [-9.61, -1.945, -12.079], [-1.727, 1.172, -11.83], [-7.84, 2.669, -10.37], [-9.274, -0.115, -10.328], [-0.06, 0.011, -10.352], [-3.026, 0.07, -10.311], [-1.55, 2.724, -10.255], [-6.242, -0.004, -10.22], [-4.636, 2.694, -10.18], [-9.337, 1.69, -9.765], [-4.638, -0.856, -9.765], [-6.259, 1.816, -9.724], [-7.762, -0.969, -9.619], [-10.836, -0.874, -9.639], [-1.552, 4.51, -9.575], [-3.127, 1.832, -9.552], [-9.33, 1.774, -7.825], [-4.639, -0.872, -7.801], [-6.231, 1.806, -7.79], [-7.768, -0.923, -7.74], [-10.87, -0.901, -7.756], [-1.547, 4.484, -7.718], [-3.096, 1.8, -7.699], [-6.202, 0.008, -7.213], [-4.682, 2.715, -7.198], [-7.776, 2.666, -7.177], [-9.309, -0.004, -7.176], [-10.852, 2.684, -7.166], [-3.117, -0.001, -7.146], [-1.543, 2.687, -7.134], [-9.317, 0.003, -5.278], [-6.209, 0.0, -5.293], [-7.773, 2.682, -5.277], [-3.107, -0.002, -5.257], [-4.666, 2.696, -5.286], [0.009, -0.001, -5.271], [-1.547, 2.69, -5.253], [0.007, 1.793, -4.674], [-7.759, -0.898, -4.691], [-9.315, 1.79, -4.671], [-4.665, -0.897, -4.68], [-6.212, 1.79, -4.688], [-1.551, 4.486, -4.673], [-3.114, 1.797, -4.681], [0.0, 1.793, -2.781], [-7.765, -0.897, -2.781], [-9.318, 1.793, -2.781], [-4.659, -0.897, -2.781], [-6.212, 1.793, -2.781], [-1.553, 4.483, -2.781], [-3.106, 1.793, -2.781], [-9.318, 0.0, -2.193], [-6.212, 0.0, -2.193], [-7.765, 2.69, -2.193], [-3.106, 0.0, -2.193], [-4.659, 2.69, -2.193], [0.0, 0.0, -2.193], [-1.553, 2.69, -2.193], [-9.318, 0.0, -0.294], [-6.212, 0.0, -0.294], [-7.765, 2.69, -0.294], [-3.106, 0.0, -0.294], [-4.659, 2.69, -0.294], [0.0, 0.0, -0.294], [-1.553, 2.69, -0.294], [0.0, 1.793, 0.294], [-7.765, -0.897, 0.294], [-9.318, 1.793, 0.294], [-4.659, -0.897, 0.294], [-6.212, 1.793, 0.294], [-1.553, 4.483, 0.294], [-3.106, 1.793, 0.294], [0.0, 1.793, 2.193], [-7.765, -0.897, 2.193], [-9.318, 1.793, 2.193], [-4.659, -0.897, 2.193], [-6.212, 1.793, 2.193], [-1.553, 4.483, 2.193], [-3.106, 1.793, 2.193], [-9.318, 0.0, 2.781], [-6.212, 0.0, 2.781], [-7.765, 2.69, 2.781], [-3.106, 0.0, 2.781], [-4.659, 2.69, 2.781], [0.0, 0.0, 2.781], [-1.553, 2.69, 2.781], [-9.324, 0.003, 4.68], [-6.203, -0.005, 4.671], [-7.76, 2.686, 4.674], [-3.1, -0.002, 4.69], [-4.65, 2.686, 4.678], [-0.007, 0.008, 4.677], [-1.554, 2.697, 4.685], [-0.01, 1.795, 5.28], [-7.761, -0.894, 5.245], [-9.325, 1.805, 5.255], [-4.654, -0.904, 5.275], [-6.2, 1.787, 5.258], [-1.547, 4.485, 5.296], [-3.099, 1.793, 5.284], [-7.766, -0.887, 7.128], [-9.317, 1.82, 7.144], [-6.197, 1.772, 7.148], [-3.094, 1.79, 7.188], [-4.66, -0.919, 7.175], [-0.012, 1.797, 7.186], [-1.538, 4.49, 7.214], [-9.317, 0.024, 7.696], [-7.742, 2.698, 7.695], [-6.215, -0.017, 7.755], [-4.656, 2.664, 7.782], [-3.118, -0.008, 7.777], [-1.556, 2.695, 7.81], [-10.849, -2.674, 7.807], [-9.316, 0.066, 9.558], [-7.71, 2.711, 9.565], [-4.656, 2.63, 9.684], [-3.138, -0.025, 9.656], [-6.249, -0.041, 9.662], [-1.556, 2.715, 9.742], [-10.809, -2.638, 9.761], [-7.86, -0.906, 10.166], [-9.188, 1.811, 10.224], [-6.228, 1.752, 10.257], [-4.689, -0.951, 10.285], [-1.56, 4.545, 10.296], [-10.819, -0.793, 10.308], [-3.09, 1.754, 10.341], [-9.108, -0.856, 12.322], [-6.673, 1.557, 12.266], [-10.414, -0.439, 12.274], [-8.019, 1.765, 12.321], [-2.345, 0.778, 12.351], [-1.594, 5.044, 12.292], [-4.841, 4.196, 12.33], [-3.808, 3.355, 12.428], [-1.666, 2.87, 12.944], [-9.991, 2.308, 13.036], [-4.52, 1.128, 13.022], [-7.093, -1.019, 13.05], [-9.867, -0.402, 14.503], [-7.257, 1.665, 14.519], [-1.8, 0.274, 14.527], [-4.441, 3.699, 14.582], [-9.516, 1.742, 15.271], [-7.594, -0.456, 15.273], [-4.034, 0.446, 15.274], [-10.378, 2.898, 15.281], [-6.744, 3.761, 15.289], [-4.918, 1.577, 15.298], [-2.194, 3.537, 15.297], [-1.312, 2.424, 15.29], [-5.839, 2.658, 16.764], [-3.109, 4.674, 16.784], [-8.56, 0.642, 16.751], [-0.404, 1.318, 16.759], [-5.833, -0.023, 16.759], [-3.118, 1.979, 16.779], [-8.558, 3.335, 16.754], [-0.397, 4.004, 16.768], [-4.939, 1.54, 18.248], [-2.213, 3.558, 18.248], [-7.65, -0.475, 18.236], [-10.359, 2.889, 18.24], [-6.747, 3.777, 18.238], [-4.031, 0.414, 18.253], [-9.45, 1.763, 18.236], [-1.301, 2.432, 18.244], [-7.196, 1.65, 19.013], [-4.481, 3.667, 19.017], [-9.909, -0.363, 19.012], [-1.757, 0.306, 19.018], [-4.485, 0.975, 20.496], [-1.76, 2.993, 20.49], [-7.192, -1.038, 20.492], [-9.904, 2.33, 20.489], [-6.743, 1.085, 21.272], [-4.027, 3.101, 21.268], [-9.448, -0.923, 21.263], [-1.307, 5.122, 21.26], [-4.934, 4.227, 21.271], [-2.22, 0.866, 21.262], [-7.646, 2.215, 21.271], [-10.355, 0.204, 21.26], [-5.85, -0.045, 22.765], [-3.128, 1.979, 22.736], [-8.529, 3.346, 22.747], [-0.399, 4.008, 22.723], [-5.834, 2.649, 22.752], [-3.127, 4.673, 22.742], [-8.548, 0.653, 22.755], [-0.392, 1.318, 22.726], [-4.916, 4.218, 24.252], [-2.239, 0.865, 24.198], [-7.656, 2.207, 24.25], [-10.338, 0.213, 24.213], [-6.755, 1.082, 24.262], [-4.01, 3.1, 24.23], [-9.422, -0.908, 24.216], [-1.327, 5.121, 24.203], [-7.155, -1.074, 25.038], [-4.509, 0.983, 25.001], [-9.951, 2.372, 24.951], [-1.726, 2.978, 24.926]]}}, {"contact_face": "(001)", "contact_strains_percent": [1.4, 0.1], "area_angstrom2": 75.2, "formula": "C50Al81Co10N81Sc40", "electron_barrier_eV": 2.58, "hole_barrier_eV": 3.03, "interface_energy_J_per_m2": 1.91, "rough_electron_barrier_at_the_opposite_face_eV": 1.95, "k_mesh": [4, 4, 1], "largest_force_eV_per_angstrom": 0.1, "relaxation_settled": true, "thickest_mixed_layer_angstrom": 0.0, "contact_atoms": 100, "contact_atoms_over_3.6_angstrom_from_the_semiconductors": 75, "structure_from_the_learned_potential": {"lattice_angstrom": [[-1.553, 8.069, 0.0], [-9.318, 0.0, 0.0], [-2.368, -0.339, 38.192]], "species": ["C", "C", "C", "C", "C", "C", "C", "C", "C", "C", "Sc", "Sc", "Sc", "Sc", "Sc", "Sc", "Sc", "Sc", "Sc", "Sc", "N", "N", "N", "N", "N", "N", "N", "N", "N", "Al", "Al", "Al", "Al", "Al", "Al", "Al", "Al", "Al", "N", "N", "N", "N", "N", "N", "N", "N", "N", "Al", "Al", "Al", "Al", "Al", "Al", "Al", "Al", "Al", "N", "N", "N", "N", "N", "N", "N", "N", "N", "Al", "Al", "Al", "Al", "Al", "Al", "Al", "Al", "Al", "N", "N", "N", "N", "N", "N", "N", "N", "N", "Al", "Al", "Al", "Al", "Al", "Al", "Al", "Al", "Al", "N", "N", "N", "N", "N", "N", "N", "N", "N", "Al", "Al", "Al", "Al", "Al", "Al", "Al", "Al", "Al", "N", "N", "N", "N", "N", "N", "N", "N", "N", "Al", "Al", "Al", "Al", "Al", "Al", "Al", "Al", "Al", "N", "N", "N", "N", "N", "N", "N", "N", "N", "Al", "Al", "Al", "Al", "Al", "Al", "Al", "Al", "Al", "N", "N", "N", "N", "N", "N", "N", "N", "N", "Al", "Al", "Al", "Al", "Al", "Al", "Al", "Al", "Al", "N", "N", "N", "N", "N", "N", "N", "N", "N", "Al", "Al", "Al", "Al", "Al", "Al", "Al", "Al", "Al", "C", "C", "C", "C", "C", "C", "C", "C", "C", "C", "Sc", "Sc", "Sc", "Sc", "Sc", "Sc", "Sc", "Sc", "Sc", "Sc", "C", "C", "C", "C", "C", "C", "C", "C", "C", "C", "Co", "Co", "Co", "Co", "Co", "Sc", "Sc", "Sc", "Sc", "Sc", "C", "C", "C", "C", "C", "C", "C", "C", "C", "C", "Sc", "Sc", "Sc", "Sc", "Sc", "Sc", "Sc", "Sc", "Sc", "Sc", "C", "C", "C", "C", "C", "C", "C", "C", "C", "C", "Co", "Co", "Co", "Co", "Co", "Sc", "Sc", "Sc", "Sc", "Sc"], "cartesian_positions_angstrom": [[-4.771, 0.198, -14.204], [-6.145, 4.487, -14.195], [-7.379, 1.189, -14.168], [-7.548, 4.971, -14.167], [-3.495, 3.487, -14.138], [-4.956, 7.726, -14.104], [-2.157, 2.865, -14.078], [-10.196, 6.068, -14.075], [-8.754, 1.758, -14.075], [-2.252, 6.654, -14.048], [-5.426, 2.36, -13.651], [-9.499, 3.894, -13.519], [-8.185, 7.095, -13.564], [-4.248, 5.624, -13.492], [-1.439, 0.733, -13.448], [-6.836, 4.461, -12.067], [-7.916, 1.246, -11.988], [-4.295, 0.21, -11.987], [-2.979, 3.269, -11.9], [-1.51, 6.264, -11.875], [-3.045, 5.36, -10.462], [-9.288, 0.007, -10.474], [-6.156, 0.048, -10.428], [-4.561, 2.699, -10.387], [-7.778, 2.716, -10.376], [-9.364, 5.41, -10.348], [-1.622, 2.686, -10.27], [-6.274, 5.324, -10.207], [-4.727, 8.026, -10.201], [-6.138, 1.85, -9.73], [-4.645, 4.503, -9.714], [-3.146, 7.179, -9.723], [-9.233, 7.206, -9.703], [-9.391, 1.816, -9.688], [-1.529, 4.46, -9.625], [-6.264, 7.095, -9.577], [-3.104, 1.733, -9.572], [-7.872, 4.478, -9.583], [-6.2, 1.81, -7.834], [-9.304, 7.191, -7.823], [-4.642, 4.488, -7.819], [-3.091, 7.163, -7.835], [-9.321, 1.785, -7.818], [-1.551, 4.487, -7.768], [-7.797, 4.474, -7.743], [-6.234, 7.16, -7.734], [-3.108, 1.783, -7.728], [-10.869, 8.065, -7.185], [-3.106, 5.383, -7.165], [-7.766, 2.673, -7.169], [-4.658, 2.701, -7.16], [-6.214, 0.023, -7.156], [-4.654, 8.049, -7.157], [-6.213, 5.358, -7.156], [-1.549, 2.687, -7.148], [-9.329, 5.401, -7.143], [-7.77, 8.077, -5.284], [-7.766, 2.681, -5.292], [-9.321, 5.39, -5.276], [-4.652, 8.06, -5.282], [-4.663, 2.692, -5.284], [-6.211, 5.37, -5.282], [-0.002, -0.002, -5.303], [-1.547, 2.691, -5.278], [-3.108, 5.38, -5.289], [-9.32, 7.18, -4.662], [-9.317, 1.788, -4.666], [-1.555, 4.485, -4.664], [-6.213, 7.17, -4.671], [-6.213, 1.796, -4.661], [-7.767, 4.479, -4.669], [-3.103, 7.17, -4.664], [-3.106, 1.79, -4.671], [-4.658, 4.482, -4.662], [-9.318, 7.173, -2.781], [-9.318, 1.793, -2.781], [-1.553, 4.483, -2.781], [-6.212, 7.173, -2.781], [-6.212, 1.793, -2.781], [-7.765, 4.483, -2.781], [-3.106, 7.173, -2.781], [-3.106, 1.793, -2.781], [-4.659, 4.483, -2.781], [-7.765, 8.069, -2.193], [-7.765, 2.69, -2.193], [-9.318, 5.38, -2.193], [-4.659, 8.069, -2.193], [-4.659, 2.69, -2.193], [-6.212, 5.38, -2.193], [0.0, 0.0, -2.193], [-1.553, 2.69, -2.193], [-3.106, 5.38, -2.193], [-7.765, 8.069, -0.294], [-7.765, 2.69, -0.294], [-9.318, 5.38, -0.294], [-4.659, 8.069, -0.294], [-4.659, 2.69, -0.294], [-6.212, 5.38, -0.294], [0.0, 0.0, -0.294], [-1.553, 2.69, -0.294], [-3.106, 5.38, -0.294], [-9.318, 7.173, 0.294], [-9.318, 1.793, 0.294], [-1.553, 4.483, 0.294], [-6.212, 7.173, 0.294], [-6.212, 1.793, 0.294], [-7.765, 4.483, 0.294], [-3.106, 7.173, 0.294], [-3.106, 1.793, 0.294], [-4.659, 4.483, 0.294], [-9.318, 7.173, 2.193], [-9.318, 1.793, 2.193], [-1.553, 4.483, 2.193], [-6.212, 7.173, 2.193], [-6.212, 1.793, 2.193], [-7.765, 4.483, 2.193], [-3.106, 7.173, 2.193], [-3.106, 1.793, 2.193], [-4.659, 4.483, 2.193], [-7.765, 8.069, 2.781], [-7.765, 2.69, 2.781], [-9.318, 5.38, 2.781], [-4.659, 8.069, 2.781], [-4.659, 2.69, 2.781], [-6.212, 5.38, 2.781], [0.0, 0.0, 2.781], [-1.553, 2.69, 2.781], [-3.106, 5.38, 2.781], [-7.757, 8.072, 4.692], [-7.768, 2.692, 4.686], [-9.312, 5.382, 4.69], [-4.66, 8.062, 4.689], [-4.654, 2.695, 4.69], [-6.212, 5.376, 4.688], [-0.008, -0.0, 4.686], [-1.552, 2.688, 4.69], [-3.11, 5.382, 4.689], [-9.32, 7.182, 5.251], [-9.316, 1.79, 5.263], [-1.556, 4.488, 5.251], [-6.208, 7.163, 5.274], [-6.211, 1.803, 5.255], [-7.759, 4.482, 5.271], [-3.11, 7.17, 5.278], [-3.105, 1.784, 5.259], [-4.661, 4.488, 5.275], [-9.322, 7.2, 7.151], [-1.553, 4.497, 7.152], [-6.212, 1.821, 7.157], [-3.095, 1.771, 7.166], [-9.315, 1.784, 7.18], [-7.756, 4.481, 7.195], [-6.207, 7.152, 7.197], [-4.664, 4.489, 7.196], [-3.114, 7.164, 7.205], [-9.315, 5.409, 7.699], [-1.55, 2.703, 7.702], [-6.206, 0.026, 7.703], [-4.64, 2.684, 7.727], [-7.772, 2.685, 7.748], [-1.56, 8.06, 7.753], [-3.104, 5.365, 7.766], [-4.667, 8.057, 7.778], [-6.212, 5.369, 7.805], [-9.303, 5.464, 9.584], [-6.196, 0.082, 9.58], [-1.534, 2.735, 9.598], [-4.598, 2.657, 9.619], [-3.093, 5.325, 9.699], [-1.583, 8.04, 9.708], [-7.805, 2.678, 9.713], [-4.674, 8.044, 9.75], [-6.232, 5.346, 9.818], [-9.255, 7.252, 10.198], [-1.465, 4.519, 10.197], [-9.393, 1.776, 10.224], [-3.024, 1.802, 10.219], [-6.171, 1.864, 10.216], [-7.865, 4.49, 10.256], [-3.13, 7.103, 10.298], [-6.291, 7.205, 10.311], [-4.618, 4.405, 10.334], [-5.912, 2.817, 12.222], [-0.694, 1.605, 12.216], [-8.649, 7.559, 12.226], [-2.042, 1.523, 12.231], [-8.621, 4.529, 12.24], [-9.98, 4.496, 12.241], [-7.286, 7.571, 12.261], [-4.75, 3.506, 12.274], [-3.377, 6.594, 12.317], [-4.641, 6.216, 12.342], [-6.553, 5.214, 12.852], [-7.866, 1.997, 12.874], [-3.768, 0.264, 12.928], [-10.564, 6.784, 12.953], [-2.576, 3.64, 12.953], [-1.177, 1.177, 14.422], [-9.216, 4.396, 14.45], [-7.968, 7.642, 14.444], [-5.21, 2.815, 14.454], [-3.933, 6.023, 14.522], [-7.167, 1.709, 15.146], [-8.499, 2.256, 15.149], [-7.241, 5.493, 15.168], [-4.443, 0.672, 15.161], [-5.927, 4.931, 15.177], [-1.948, 7.111, 15.18], [-3.124, 0.08, 15.178], [-1.879, 3.307, 15.182], [-9.939, 6.538, 15.184], [-3.206, 3.873, 15.189], [-5.804, 1.194, 16.63], [-0.532, 2.777, 16.632], [-4.57, 4.396, 16.646], [-8.596, 6.027, 16.636], [-3.307, 7.649, 16.645], [-7.216, 3.596, 16.665], [-1.911, 5.206, 16.664], [-5.966, 6.837, 16.669], [-8.439, 0.375, 16.65], [-3.168, 1.981, 16.661], [-4.462, 0.649, 18.114], [-8.505, 2.252, 18.11], [-3.222, 3.871, 18.118], [-7.259, 5.486, 18.108], [-1.976, 7.1, 18.11], [-7.147, 1.72, 18.11], [-1.87, 3.325, 18.116], [-5.904, 4.944, 18.11], [-9.94, 6.561, 18.11], [-3.108, 0.101, 18.117], [-5.181, 2.791, 18.881], [-9.222, 4.406, 18.871], [-3.94, 6.021, 18.877], [-7.977, 7.64, 18.873], [-1.147, 1.181, 18.879], [-7.822, 1.99, 20.345], [-2.549, 3.596, 20.351], [-6.572, 5.224, 20.334], [-1.308, 6.822, 20.338], [-3.782, 0.371, 20.348], [-5.849, 3.082, 21.117], [-9.903, 4.672, 21.103], [-4.617, 6.298, 21.129], [-8.653, 7.916, 21.098], [-1.831, 1.438, 21.126], [-8.544, 4.136, 21.096], [-3.266, 5.752, 21.126], [-7.294, 7.378, 21.112], [-0.482, 0.895, 21.109], [-4.499, 2.535, 21.13], [-7.182, 3.645, 22.55], [-1.923, 5.209, 22.583], [-5.961, 6.84, 22.617], [-8.457, 0.352, 22.535], [-3.169, 1.977, 22.623], [-8.588, 6.02, 22.539], [-3.335, 7.619, 22.621], [-5.786, 1.186, 22.574], [-0.536, 2.779, 22.566], [-4.561, 4.43, 22.613]]}, "structure_relaxed_in_r2scan": {"lattice_angstrom": [[-1.553, 8.069, 0.0], [-9.318, 0.0, 0.0], [-2.399, -0.26, 38.203]], "species": ["C", "C", "C", "C", "C", "C", "C", "C", "C", "C", "Sc", "Sc", "Sc", "Sc", "Sc", "Sc", "Sc", "Sc", "Sc", "Sc", "N", "N", "N", "N", "N", "N", "N", "N", "N", "Al", "Al", "Al", "Al", "Al", "Al", "Al", "Al", "Al", "N", "N", "N", "N", "N", "N", "N", "N", "N", "Al", "Al", "Al", "Al", "Al", "Al", "Al", "Al", "Al", "N", "N", "N", "N", "N", "N", "N", "N", "N", "Al", "Al", "Al", "Al", "Al", "Al", "Al", "Al", "Al", "N", "N", "N", "N", "N", "N", "N", "N", "N", "Al", "Al", "Al", "Al", "Al", "Al", "Al", "Al", "Al", "N", "N", "N", "N", "N", "N", "N", "N", "N", "Al", "Al", "Al", "Al", "Al", "Al", "Al", "Al", "Al", "N", "N", "N", "N", "N", "N", "N", "N", "N", "Al", "Al", "Al", "Al", "Al", "Al", "Al", "Al", "Al", "N", "N", "N", "N", "N", "N", "N", "N", "N", "Al", "Al", "Al", "Al", "Al", "Al", "Al", "Al", "Al", "N", "N", "N", "N", "N", "N", "N", "N", "N", "Al", "Al", "Al", "Al", "Al", "Al", "Al", "Al", "Al", "N", "N", "N", "N", "N", "N", "N", "N", "N", "Al", "Al", "Al", "Al", "Al", "Al", "Al", "Al", "Al", "C", "C", "C", "C", "C", "C", "C", "C", "C", "C", "Sc", "Sc", "Sc", "Sc", "Sc", "Sc", "Sc", "Sc", "Sc", "Sc", "C", "C", "C", "C", "C", "C", "C", "C", "C", "C", "Co", "Co", "Co", "Co", "Co", "Sc", "Sc", "Sc", "Sc", "Sc", "C", "C", "C", "C", "C", "C", "C", "C", "C", "C", "Sc", "Sc", "Sc", "Sc", "Sc", "Sc", "Sc", "Sc", "Sc", "Sc", "C", "C", "C", "C", "C", "C", "C", "C", "C", "C", "Co", "Co", "Co", "Co", "Co", "Sc", "Sc", "Sc", "Sc", "Sc"], "cartesian_positions_angstrom": [[-4.724, 0.16, -14.205], [-6.12, 4.43, -14.184], [-7.341, 1.16, -14.152], [-7.502, 4.956, -14.158], [-3.459, 3.432, -14.155], [-4.905, 7.698, -14.147], [-2.113, 2.858, -14.108], [-10.158, 6.04, -14.099], [-8.71, 1.718, -14.071], [-2.211, 6.605, -14.079], [-5.367, 2.315, -13.6], [-9.459, 3.86, -13.505], [-8.142, 7.068, -13.507], [-4.182, 5.577, -13.493], [-1.398, 0.698, -13.474], [-6.804, 4.482, -12.057], [-7.886, 1.23, -11.98], [-4.114, 0.093, -12.026], [-2.858, 3.214, -11.932], [-1.431, 6.246, -11.931], [-3.061, 5.378, -10.389], [-9.298, 0.015, -10.391], [-6.162, 0.064, -10.393], [-4.574, 2.722, -10.312], [-7.787, 2.71, -10.292], [-9.331, 5.405, -10.317], [-1.596, 2.681, -10.237], [-6.271, 5.316, -10.121], [-4.708, 8.015, -10.154], [-6.14, 1.858, -9.722], [-4.635, 4.508, -9.697], [-3.117, 7.172, -9.718], [-9.244, 7.212, -9.717], [-9.372, 1.806, -9.674], [-1.532, 4.472, -9.651], [-6.267, 7.1, -9.593], [-3.111, 1.739, -9.597], [-7.85, 4.467, -9.568], [-6.202, 1.809, -7.798], [-9.305, 7.191, -7.805], [-4.64, 4.489, -7.771], [-3.091, 7.162, -7.795], [-9.324, 1.784, -7.777], [-1.549, 4.492, -7.761], [-7.799, 4.472, -7.705], [-6.236, 7.168, -7.72], [-3.106, 1.788, -7.722], [-10.871, 8.065, -7.19], [-3.103, 5.383, -7.171], [-7.77, 2.672, -7.173], [-4.656, 2.701, -7.171], [-6.215, 0.022, -7.166], [-4.654, 8.053, -7.18], [-6.213, 5.363, -7.177], [-1.55, 2.692, -7.167], [-9.329, 5.402, -7.156], [-7.77, 8.078, -5.273], [-7.766, 2.681, -5.273], [-9.323, 5.393, -5.266], [-4.656, 8.063, -5.276], [-4.661, 2.692, -5.272], [-6.212, 5.374, -5.273], [0.001, -0.003, -5.285], [-1.55, 2.694, -5.272], [-3.105, 5.381, -5.272], [-9.319, 7.18, -4.673], [-9.32, 1.79, -4.68], [-1.553, 4.486, -4.676], [-6.213, 7.17, -4.686], [-6.211, 1.797, -4.673], [-7.768, 4.482, -4.685], [-3.105, 7.173, -4.679], [-3.105, 1.79, -4.685], [-4.659, 4.484, -4.678], [-9.318, 7.173, -2.781], [-9.318, 1.793, -2.781], [-1.553, 4.483, -2.781], [-6.212, 7.173, -2.781], [-6.212, 1.793, -2.781], [-7.765, 4.483, -2.781], [-3.106, 7.173, -2.781], [-3.106, 1.793, -2.781], [-4.659, 4.483, -2.781], [-7.765, 8.069, -2.193], [-7.765, 2.69, -2.193], [-9.318, 5.38, -2.193], [-4.659, 8.069, -2.193], [-4.659, 2.69, -2.193], [-6.212, 5.38, -2.193], [0.0, 0.0, -2.193], [-1.553, 2.69, -2.193], [-3.106, 5.38, -2.193], [-7.765, 8.069, -0.294], [-7.765, 2.69, -0.294], [-9.318, 5.38, -0.294], [-4.659, 8.069, -0.294], [-4.659, 2.69, -0.294], [-6.212, 5.38, -0.294], [0.0, 0.0, -0.294], [-1.553, 2.69, -0.294], [-3.106, 5.38, -0.294], [-9.318, 7.173, 0.294], [-9.318, 1.793, 0.294], [-1.553, 4.483, 0.294], [-6.212, 7.173, 0.294], [-6.212, 1.793, 0.294], [-7.765, 4.483, 0.294], [-3.106, 7.173, 0.294], [-3.106, 1.793, 0.294], [-4.659, 4.483, 0.294], [-9.318, 7.173, 2.193], [-9.318, 1.793, 2.193], [-1.553, 4.483, 2.193], [-6.212, 7.173, 2.193], [-6.212, 1.793, 2.193], [-7.765, 4.483, 2.193], [-3.106, 7.173, 2.193], [-3.106, 1.793, 2.193], [-4.659, 4.483, 2.193], [-7.765, 8.069, 2.781], [-7.765, 2.69, 2.781], [-9.318, 5.38, 2.781], [-4.659, 8.069, 2.781], [-4.659, 2.69, 2.781], [-6.212, 5.38, 2.781], [0.0, 0.0, 2.781], [-1.553, 2.69, 2.781], [-3.106, 5.38, 2.781], [-7.756, 8.07, 4.682], [-7.768, 2.691, 4.675], [-9.312, 5.382, 4.68], [-4.66, 8.061, 4.68], [-4.654, 2.693, 4.681], [-6.213, 5.377, 4.679], [-0.008, -0.004, 4.676], [-1.552, 2.687, 4.679], [-3.11, 5.38, 4.68], [-9.319, 7.182, 5.258], [-9.315, 1.787, 5.268], [-1.555, 4.486, 5.256], [-6.206, 7.162, 5.285], [-6.211, 1.801, 5.262], [-7.759, 4.481, 5.277], [-3.111, 7.168, 5.285], [-3.104, 1.782, 5.266], [-4.663, 4.486, 5.282], [-9.319, 7.193, 7.146], [-1.553, 4.491, 7.144], [-6.21, 1.816, 7.15], [-3.095, 1.769, 7.16], [-9.318, 1.778, 7.168], [-7.759, 4.477, 7.182], [-6.207, 7.154, 7.195], [-4.668, 4.483, 7.186], [-3.115, 7.158, 7.195], [-9.316, 5.402, 7.713], [-1.55, 2.699, 7.723], [-6.205, 0.025, 7.722], [-4.639, 2.68, 7.747], [-7.774, 2.679, 7.765], [-1.561, 8.054, 7.771], [-3.107, 5.356, 7.78], [-4.663, 8.057, 7.806], [-6.216, 5.364, 7.827], [-9.301, 5.459, 9.581], [-6.189, 0.084, 9.582], [-1.522, 2.733, 9.596], [-4.594, 2.66, 9.614], [-3.093, 5.318, 9.679], [-1.575, 8.028, 9.691], [-7.804, 2.669, 9.69], [-4.657, 8.046, 9.742], [-6.24, 5.341, 9.79], [-9.247, 7.243, 10.212], [-1.467, 4.515, 10.224], [-9.386, 1.758, 10.244], [-3.012, 1.81, 10.265], [-6.168, 1.874, 10.24], [-7.866, 4.473, 10.265], [-3.117, 7.084, 10.321], [-6.27, 7.198, 10.326], [-4.619, 4.419, 10.37], [-5.898, 2.791, 12.236], [-0.682, 1.567, 12.231], [-8.609, 7.531, 12.235], [-2.05, 1.549, 12.26], [-8.607, 4.512, 12.254], [-9.979, 4.513, 12.262], [-7.246, 7.62, 12.278], [-4.72, 3.447, 12.28], [-3.344, 6.537, 12.335], [-4.626, 6.168, 12.319], [-6.585, 5.269, 12.945], [-7.904, 2.073, 12.972], [-3.758, 0.286, 13.011], [-10.567, 6.813, 13.009], [-2.581, 3.67, 13.016], [-1.182, 1.243, 14.451], [-9.226, 4.465, 14.48], [-7.969, 7.701, 14.464], [-5.21, 2.874, 14.479], [-3.938, 6.076, 14.532], [-7.172, 1.752, 15.199], [-8.505, 2.327, 15.203], [-7.248, 5.566, 15.214], [-4.438, 0.72, 15.199], [-5.938, 4.975, 15.217], [-1.948, 7.162, 15.226], [-3.121, 0.111, 15.227], [-1.878, 3.35, 15.238], [-9.943, 6.578, 15.235], [-3.2, 3.932, 15.231], [-5.807, 1.251, 16.667], [-0.534, 2.836, 16.682], [-4.577, 4.442, 16.684], [-8.596, 6.081, 16.68], [-3.312, 7.687, 16.684], [-7.226, 3.653, 16.681], [-1.922, 5.258, 16.688], [-5.967, 6.888, 16.685], [-8.447, 0.431, 16.669], [-3.171, 2.024, 16.682], [-4.466, 0.696, 18.144], [-8.509, 2.308, 18.139], [-3.228, 3.92, 18.146], [-7.259, 5.539, 18.14], [-1.982, 7.148, 18.14], [-7.153, 1.775, 18.138], [-1.877, 3.38, 18.148], [-5.914, 4.994, 18.144], [-9.946, 6.61, 18.14], [-3.116, 0.152, 18.149], [-5.19, 2.844, 18.909], [-9.229, 4.46, 18.904], [-3.946, 6.071, 18.907], [-7.986, 7.693, 18.901], [-1.151, 1.23, 18.907], [-7.833, 2.044, 20.374], [-2.552, 3.645, 20.382], [-6.583, 5.277, 20.377], [-1.313, 6.875, 20.369], [-3.788, 0.422, 20.381], [-5.86, 3.128, 21.146], [-9.914, 4.722, 21.146], [-4.623, 6.348, 21.16], [-8.665, 7.963, 21.135], [-1.836, 1.494, 21.162], [-8.552, 4.192, 21.134], [-3.272, 5.802, 21.154], [-7.307, 7.424, 21.138], [-0.485, 0.954, 21.145], [-4.509, 2.575, 21.151], [-7.194, 3.682, 22.577], [-1.932, 5.253, 22.601], [-5.958, 6.893, 22.618], [-8.455, 0.41, 22.566], [-3.172, 2.022, 22.627], [-8.602, 6.069, 22.583], [-3.319, 7.668, 22.643], [-5.802, 1.24, 22.587], [-0.53, 2.827, 22.611], [-4.558, 4.473, 22.622]]}}, {"contact_face": "(011)", "contact_strains_percent": [4.5, -2.0], "area_angstrom2": 66.8, "formula": "C43Al72Co9N72Sc35", "electron_barrier_eV": 1.71, "hole_barrier_eV": 3.89, "interface_energy_J_per_m2": 1.9, "rough_electron_barrier_at_the_opposite_face_eV": 1.92, "k_mesh": [4, 4, 1], "largest_force_eV_per_angstrom": 0.101, "relaxation_settled": true, "thickest_mixed_layer_angstrom": 0.0, "contact_atoms": 87, "contact_atoms_over_3.6_angstrom_from_the_semiconductors": 64, "structure_from_the_learned_potential": {"lattice_angstrom": [[-1.553, 8.069, 0.0], [-7.765, -2.69, 0.0], [2.65, 1.143, 38.129]], "species": ["Co", "Co", "Co", "C", "C", "Sc", "Sc", "Sc", "C", "C", "Sc", "C", "Sc", "C", "C", "C", "Sc", "C", "C", "C", "Sc", "Sc", "Sc", "Sc", "Sc", "N", "N", "N", "N", "N", "N", "N", "N", "Al", "Al", "Al", "Al", "Al", "Al", "Al", "Al", "N", "N", "N", "N", "N", "N", "N", "N", "Al", "Al", "Al", "Al", "Al", "Al", "Al", "Al", "N", "N", "N", "N", "N", "N", "N", "N", "Al", "Al", "Al", "Al", "Al", "Al", "Al", "Al", "N", "N", "N", "N", "N", "N", "N", "N", "Al", "Al", "Al", "Al", "Al", "Al", "Al", "Al", "N", "N", "N", "N", "N", "N", "N", "N", "Al", "Al", "Al", "Al", "Al", "Al", "Al", "Al", "N", "N", "N", "N", "N", "N", "N", "N", "Al", "Al", "Al", "Al", "Al", "Al", "Al", "Al", "N", "N", "N", "N", "N", "N", "N", "N", "Al", "Al", "Al", "Al", "Al", "Al", "Al", "Al", "N", "N", "N", "N", "N", "N", "N", "N", "Al", "Al", "Al", "Al", "Al", "Al", "Al", "Al", "Al", "N", "N", "N", "N", "N", "N", "N", "N", "Al", "Al", "Al", "Al", "Al", "Al", "Al", "C", "C", "Sc", "C", "C", "C", "Sc", "Sc", "Sc", "Sc", "Sc", "C", "C", "C", "Co", "Co", "Co", "Sc", "Sc", "Sc", "C", "C", "C", "C", "C", "C", "Sc", "Sc", "Sc", "C", "C", "C", "C", "C", "C", "Sc", "Sc", "Sc", "Co", "Co", "Co", "Sc", "Sc", "Sc", "C", "C", "C", "C", "C", "C", "Sc", "Sc", "Sc", "C", "C", "C", "C", "C", "C", "Sc", "Sc", "Sc"], "cartesian_positions_angstrom": [[-2.836, 2.148, -15.885], [-7.578, -2.272, -15.86], [-6.02, 4.006, -15.846], [-3.738, 0.486, -15.042], [-2.339, 6.882, -15.01], [-7.877, 0.397, -14.965], [-3.492, 4.83, -14.934], [-5.048, -1.46, -14.935], [-6.822, 2.413, -14.962], [-2.502, 2.831, -14.182], [-8.105, 4.142, -13.955], [-7.087, -1.615, -13.909], [-4.773, 2.137, -13.924], [-5.817, 4.878, -13.74], [-3.662, -0.054, -13.782], [-2.85, 6.639, -13.75], [-1.509, 0.779, -13.694], [-6.986, 2.141, -13.543], [-1.616, 3.28, -13.307], [-4.723, 4.313, -13.074], [-4.505, 6.489, -12.301], [-7.804, 0.983, -11.925], [-6.301, -1.786, -11.885], [-3.158, 3.684, -11.805], [-6.242, 3.559, -11.761], [-6.284, -0.044, -10.417], [-6.274, 5.374, -10.393], [-3.086, -0.075, -10.368], [-3.123, 5.366, -10.355], [-7.7, -2.636, -10.334], [-4.656, 2.741, -10.329], [-7.697, 2.636, -10.309], [-1.58, 2.772, -10.317], [-3.058, 7.194, -9.756], [-3.092, 1.711, -9.735], [-4.644, -0.87, -9.702], [-6.137, 1.719, -9.627], [-7.847, -0.891, -9.626], [-7.824, 4.459, -9.613], [-1.554, 4.546, -9.607], [-4.671, 4.556, -9.601], [-3.089, 7.173, -7.834], [-3.108, 1.784, -7.833], [-4.673, -0.9, -7.822], [-6.194, 1.773, -7.777], [-7.763, 4.47, -7.766], [-7.776, -0.89, -7.768], [-4.668, 4.497, -7.762], [-1.552, 4.502, -7.756], [-3.098, -0.007, -7.203], [-4.642, 2.684, -7.168], [-1.572, 2.691, -7.167], [-0.011, -0.002, -7.161], [-3.105, 5.405, -7.154], [-6.223, 5.389, -7.15], [-6.213, -0.015, -7.15], [-7.751, 2.68, -7.142], [-6.211, -0.005, -5.28], [-7.759, 2.686, -5.274], [-3.107, -0.003, -5.309], [-4.654, 2.689, -5.29], [-6.215, 5.383, -5.28], [-0.003, -0.002, -5.284], [-1.559, 2.689, -5.287], [-3.107, 5.385, -5.281], [-7.769, -0.897, -4.67], [-1.555, 4.482, -4.669], [-4.655, -0.895, -4.668], [-6.206, 1.791, -4.666], [-7.767, 4.483, -4.666], [-3.11, 7.176, -4.669], [-3.106, 1.788, -4.672], [-4.659, 4.483, -4.67], [-7.765, -0.897, -2.781], [-1.553, 4.483, -2.781], [-4.659, -0.897, -2.781], [-6.212, 1.793, -2.781], [-7.765, 4.483, -2.781], [-3.106, 7.173, -2.781], [-3.106, 1.793, -2.781], [-4.659, 4.483, -2.781], [-6.212, 0.0, -2.193], [-7.765, 2.69, -2.193], [-3.106, 0.0, -2.193], [-4.659, 2.69, -2.193], [-6.212, 5.38, -2.193], [0.0, 0.0, -2.193], [-1.553, 2.69, -2.193], [-3.106, 5.38, -2.193], [-6.212, 0.0, -0.294], [-7.765, 2.69, -0.294], [-3.106, 0.0, -0.294], [-4.659, 2.69, -0.294], [-6.212, 5.38, -0.294], [0.0, 0.0, -0.294], [-1.553, 2.69, -0.294], [-3.106, 5.38, -0.294], [-7.765, -0.897, 0.294], [-1.553, 4.483, 0.294], [-4.659, -0.897, 0.294], [-6.212, 1.793, 0.294], [-7.765, 4.483, 0.294], [-3.106, 7.173, 0.294], [-3.106, 1.793, 0.294], [-4.659, 4.483, 0.294], [-7.765, -0.897, 2.193], [-1.553, 4.483, 2.193], [-4.659, -0.897, 2.193], [-6.212, 1.793, 2.193], [-7.765, 4.483, 2.193], [-3.106, 7.173, 2.193], [-3.106, 1.793, 2.193], [-4.659, 4.483, 2.193], [-6.212, 0.0, 2.781], [-7.765, 2.69, 2.781], [-3.106, 0.0, 2.781], [-4.659, 2.69, 2.781], [-6.212, 5.38, 2.781], [0.0, 0.0, 2.781], [-1.553, 2.69, 2.781], [-3.106, 5.38, 2.781], [-6.213, 0.008, 4.676], [-7.769, 2.689, 4.732], [-3.106, 0.012, 4.681], [-4.645, 2.69, 4.691], [-6.212, 5.374, 4.719], [0.008, 0.006, 4.724], [-1.562, 2.679, 4.69], [-3.11, 5.371, 4.682], [-7.763, -0.867, 5.254], [-1.576, 4.46, 5.248], [-4.659, -0.877, 5.232], [-6.185, 1.792, 5.247], [-7.762, 4.485, 5.27], [-3.122, 7.163, 5.225], [-3.108, 1.792, 5.291], [-4.65, 4.47, 5.266], [-3.129, 7.147, 7.111], [-4.656, -0.855, 7.123], [-6.164, 1.8, 7.15], [-1.589, 4.429, 7.17], [-7.758, -0.839, 7.176], [-4.646, 4.475, 7.196], [-3.115, 1.784, 7.248], [-7.762, 4.479, 7.294], [-0.106, 0.059, 7.624], [-7.767, 2.564, 7.616], [-6.136, 5.471, 7.668], [-6.17, 0.034, 7.771], [-3.097, 5.384, 7.75], [-3.096, -0.038, 7.76], [-1.564, 2.658, 7.81], [-4.666, 2.7, 7.832], [-7.788, 4.468, 9.332], [-0.019, 0.012, 9.519], [-7.832, 2.648, 9.524], [-6.284, 5.48, 9.612], [-6.141, 0.12, 9.67], [-3.096, 5.36, 9.664], [-3.038, -0.136, 9.64], [-4.691, 2.755, 9.839], [-1.542, 2.587, 9.835], [-7.57, -0.94, 10.219], [-4.732, 4.645, 10.227], [-1.57, 4.447, 10.182], [-3.204, 1.608, 10.244], [-2.961, 7.106, 10.396], [-6.363, 1.882, 10.422], [-4.634, -0.776, 10.461], [-6.968, -1.204, 12.096], [-5.16, 5.035, 12.143], [-7.736, 4.641, 12.212], [-3.781, 0.717, 12.22], [-6.871, 2.406, 12.344], [-2.319, 6.948, 12.354], [-4.548, 2.864, 12.381], [-1.496, 1.272, 12.454], [-5.984, 0.49, 13.265], [-4.409, 6.835, 13.273], [-1.359, 4.95, 13.348], [-5.631, 4.763, 13.397], [-7.124, -1.574, 13.426], [-2.471, 3.014, 13.53], [-1.862, 7.629, 14.243], [-6.515, 3.143, 14.242], [-3.434, 1.355, 14.274], [-3.897, 4.069, 14.991], [-7.034, 5.84, 14.989], [-0.845, 2.301, 15.035], [-4.332, -0.21, 15.045], [-7.431, 1.584, 15.061], [-2.774, 6.063, 15.072], [-2.997, 2.105, 16.085], [-7.64, -2.38, 16.076], [-6.101, 3.908, 16.068], [-8.45, 3.404, 16.227], [-5.343, 1.618, 16.218], [-2.234, -0.18, 16.215], [-3.019, 5.634, 16.436], [-7.677, 1.161, 16.429], [-4.575, -0.647, 16.401], [-7.892, -2.805, 17.426], [-6.33, 3.475, 17.419], [-3.238, 1.673, 17.439], [-6.722, -0.777, 17.508], [-5.177, 5.502, 17.512], [-2.08, 3.703, 17.533], [-4.146, 0.096, 18.26], [-2.601, 6.373, 18.274], [-7.25, 1.895, 18.26], [-7.792, 4.567, 19.017], [-4.683, 2.772, 19.019], [-1.568, 0.968, 19.008], [-5.065, -1.49, 19.097], [-3.51, 4.789, 19.118], [-8.168, 0.307, 19.086], [-3.716, 0.845, 20.098], [-2.172, 7.114, 20.122], [-6.825, 2.639, 20.101], [-1.392, 4.858, 20.304], [-6.06, 0.374, 20.274], [-4.518, 6.647, 20.292], [-3.762, 4.357, 20.475], [-0.648, 2.555, 20.438], [-5.321, -1.918, 20.456], [-2.421, 6.673, 21.481], [-7.04, 2.2, 21.469], [-3.971, 0.42, 21.46], [-7.478, -2.08, 21.542], [-5.947, 4.209, 21.527], [-2.784, 2.426, 21.495]]}, "structure_relaxed_in_r2scan": {"lattice_angstrom": [[-1.553, 8.069, 0.0], [-7.765, -2.69, 0.0], [2.643, 1.208, 38.179]], "species": ["Co", "Co", "Co", "C", "C", "Sc", "Sc", "Sc", "C", "C", "Sc", "C", "Sc", "C", "C", "C", "Sc", "C", "C", "C", "Sc", "Sc", "Sc", "Sc", "Sc", "N", "N", "N", "N", "N", "N", "N", "N", "Al", "Al", "Al", "Al", "Al", "Al", "Al", "Al", "N", "N", "N", "N", "N", "N", "N", "N", "Al", "Al", "Al", "Al", "Al", "Al", "Al", "Al", "N", "N", "N", "N", "N", "N", "N", "N", "Al", "Al", "Al", "Al", "Al", "Al", "Al", "Al", "N", "N", "N", "N", "N", "N", "N", "N", "Al", "Al", "Al", "Al", "Al", "Al", "Al", "Al", "N", "N", "N", "N", "N", "N", "N", "N", "Al", "Al", "Al", "Al", "Al", "Al", "Al", "Al", "N", "N", "N", "N", "N", "N", "N", "N", "Al", "Al", "Al", "Al", "Al", "Al", "Al", "Al", "N", "N", "N", "N", "N", "N", "N", "N", "Al", "Al", "Al", "Al", "Al", "Al", "Al", "Al", "N", "N", "N", "N", "N", "N", "N", "N", "Al", "Al", "Al", "Al", "Al", "Al", "Al", "Al", "Al", "N", "N", "N", "N", "N", "N", "N", "N", "Al", "Al", "Al", "Al", "Al", "Al", "Al", "C", "C", "Sc", "C", "C", "C", "Sc", "Sc", "Sc", "Sc", "Sc", "C", "C", "C", "Co", "Co", "Co", "Sc", "Sc", "Sc", "C", "C", "C", "C", "C", "C", "Sc", "Sc", "Sc", "C", "C", "C", "C", "C", "C", "Sc", "Sc", "Sc", "Co", "Co", "Co", "Sc", "Sc", "Sc", "C", "C", "C", "C", "C", "C", "Sc", "Sc", "Sc", "C", "C", "C", "C", "C", "C", "Sc", "Sc", "Sc"], "cartesian_positions_angstrom": [[-2.93, 2.254, -15.923], [-7.601, -2.196, -15.882], [-6.097, 4.074, -15.901], [-3.86, 0.595, -15.075], [-2.362, 6.92, -15.068], [-7.938, 0.46, -15.02], [-3.561, 4.913, -14.978], [-5.05, -1.364, -14.95], [-6.931, 2.452, -15.022], [-2.492, 2.906, -14.286], [-8.09, 4.216, -14.024], [-7.102, -1.542, -13.912], [-4.9, 2.291, -14.003], [-5.908, 4.954, -13.629], [-3.752, 0.096, -13.779], [-2.95, 6.707, -13.833], [-1.546, 0.826, -13.837], [-7.107, 2.159, -13.571], [-1.696, 3.289, -13.318], [-4.758, 4.391, -13.013], [-4.548, 6.565, -12.376], [-7.796, 0.959, -11.98], [-6.276, -1.759, -11.964], [-3.217, 3.735, -11.794], [-6.284, 3.569, -11.745], [-6.278, -0.043, -10.362], [-6.274, 5.371, -10.314], [-3.103, -0.073, -10.291], [-3.117, 5.362, -10.281], [-7.712, -2.644, -10.264], [-4.658, 2.753, -10.283], [-7.69, 2.643, -10.247], [-1.57, 2.772, -10.28], [-3.063, 7.192, -9.752], [-3.092, 1.724, -9.744], [-4.66, -0.882, -9.689], [-6.139, 1.72, -9.63], [-7.837, -0.898, -9.633], [-7.826, 4.474, -9.605], [-1.542, 4.54, -9.605], [-4.683, 4.563, -9.589], [-3.093, 7.172, -7.79], [-3.106, 1.788, -7.803], [-4.678, -0.902, -7.776], [-6.192, 1.772, -7.747], [-7.765, 4.472, -7.727], [-7.778, -0.885, -7.739], [-4.669, 4.498, -7.722], [-1.549, 4.501, -7.725], [-3.101, -0.006, -7.218], [-4.642, 2.684, -7.18], [-1.571, 2.693, -7.179], [-0.013, 0.001, -7.175], [-3.104, 5.404, -7.163], [-6.225, 5.389, -7.153], [-6.216, -0.014, -7.155], [-7.748, 2.68, -7.154], [-6.212, -0.003, -5.261], [-7.759, 2.686, -5.258], [-3.108, -0.0, -5.293], [-4.655, 2.689, -5.275], [-6.214, 5.383, -5.261], [-0.003, 0.0, -5.269], [-1.559, 2.69, -5.273], [-3.108, 5.385, -5.264], [-7.77, -0.897, -4.683], [-1.556, 4.482, -4.682], [-4.655, -0.893, -4.681], [-6.206, 1.792, -4.679], [-7.768, 4.484, -4.68], [-3.111, 7.178, -4.685], [-3.106, 1.789, -4.686], [-4.658, 4.483, -4.683], [-7.765, -0.897, -2.781], [-1.553, 4.483, -2.781], [-4.659, -0.897, -2.781], [-6.212, 1.793, -2.781], [-7.765, 4.483, -2.781], [-3.106, 7.173, -2.781], [-3.106, 1.793, -2.781], [-4.659, 4.483, -2.781], [-6.212, 0.0, -2.193], [-7.765, 2.69, -2.193], [-3.106, 0.0, -2.193], [-4.659, 2.69, -2.193], [-6.212, 5.38, -2.193], [0.0, 0.0, -2.193], [-1.553, 2.69, -2.193], [-3.106, 5.38, -2.193], [-6.212, 0.0, -0.294], [-7.765, 2.69, -0.294], [-3.106, 0.0, -0.294], [-4.659, 2.69, -0.294], [-6.212, 5.38, -0.294], [0.0, 0.0, -0.294], [-1.553, 2.69, -0.294], [-3.106, 5.38, -0.294], [-7.765, -0.897, 0.294], [-1.553, 4.483, 0.294], [-4.659, -0.897, 0.294], [-6.212, 1.793, 0.294], [-7.765, 4.483, 0.294], [-3.106, 7.173, 0.294], [-3.106, 1.793, 0.294], [-4.659, 4.483, 0.294], [-7.765, -0.897, 2.193], [-1.553, 4.483, 2.193], [-4.659, -0.897, 2.193], [-6.212, 1.793, 2.193], [-7.765, 4.483, 2.193], [-3.106, 7.173, 2.193], [-3.106, 1.793, 2.193], [-4.659, 4.483, 2.193], [-6.212, 0.0, 2.781], [-7.765, 2.69, 2.781], [-3.106, 0.0, 2.781], [-4.659, 2.69, 2.781], [-6.212, 5.38, 2.781], [0.0, 0.0, 2.781], [-1.553, 2.69, 2.781], [-3.106, 5.38, 2.781], [-6.216, 0.005, 4.665], [-7.77, 2.691, 4.71], [-3.103, 0.014, 4.671], [-4.646, 2.693, 4.678], [-6.212, 5.377, 4.698], [0.01, 0.004, 4.704], [-1.561, 2.677, 4.675], [-3.109, 5.377, 4.668], [-7.767, -0.873, 5.274], [-1.576, 4.457, 5.257], [-4.657, -0.876, 5.243], [-6.186, 1.792, 5.255], [-7.761, 4.487, 5.294], [-3.116, 7.167, 5.246], [-3.107, 1.796, 5.311], [-4.649, 4.476, 5.277], [-3.12, 7.154, 7.12], [-4.652, -0.852, 7.112], [-6.169, 1.795, 7.133], [-1.594, 4.421, 7.144], [-7.766, -0.849, 7.177], [-4.644, 4.486, 7.178], [-3.117, 1.795, 7.237], [-7.757, 4.48, 7.268], [-0.092, 0.052, 7.687], [-7.776, 2.558, 7.626], [-6.133, 5.479, 7.699], [-6.17, 0.029, 7.798], [-3.087, 5.382, 7.79], [-3.098, -0.026, 7.793], [-1.567, 2.662, 7.872], [-4.676, 2.71, 7.856], [-7.756, 4.44, 9.388], [0.014, -0.007, 9.56], [-7.84, 2.619, 9.476], [-6.271, 5.488, 9.588], [-6.142, 0.113, 9.663], [-3.082, 5.358, 9.675], [-3.039, -0.107, 9.646], [-4.72, 2.773, 9.804], [-1.552, 2.587, 9.855], [-7.561, -0.938, 10.269], [-4.728, 4.668, 10.254], [-1.546, 4.466, 10.313], [-3.256, 1.634, 10.29], [-2.985, 7.116, 10.434], [-6.387, 1.882, 10.416], [-4.629, -0.762, 10.534], [-7.021, -1.124, 12.129], [-5.181, 5.14, 12.136], [-7.999, 4.752, 12.272], [-3.869, 0.797, 12.187], [-7.007, 2.459, 12.29], [-2.455, 7.008, 12.368], [-4.704, 2.938, 12.405], [-1.557, 1.395, 12.452], [-6.11, 0.542, 13.269], [-4.522, 6.951, 13.268], [-1.478, 5.02, 13.381], [-5.737, 4.887, 13.365], [-7.25, -1.463, 13.502], [-2.578, 3.108, 13.526], [-1.983, 7.717, 14.295], [-6.602, 3.222, 14.24], [-3.533, 1.468, 14.284], [-4.006, 4.191, 14.987], [-7.112, 5.964, 14.973], [-0.915, 2.402, 15.048], [-4.424, -0.102, 15.061], [-7.56, 1.698, 15.068], [-2.885, 6.168, 15.081], [-3.083, 2.226, 16.104], [-7.723, -2.269, 16.103], [-6.195, 4.027, 16.064], [-8.551, 3.524, 16.236], [-5.442, 1.726, 16.235], [-2.318, -0.073, 16.238], [-3.126, 5.737, 16.446], [-7.764, 1.274, 16.444], [-4.67, -0.532, 16.415], [-7.985, -2.699, 17.456], [-6.424, 3.592, 17.416], [-3.334, 1.783, 17.445], [-6.816, -0.674, 17.505], [-5.269, 5.613, 17.501], [-2.166, 3.821, 17.518], [-4.232, 0.223, 18.267], [-2.687, 6.491, 18.295], [-7.337, 2.029, 18.26], [-7.873, 4.707, 19.033], [-4.761, 2.909, 19.03], [-1.639, 1.105, 19.033], [-5.149, -1.347, 19.106], [-3.592, 4.934, 19.132], [-8.242, 0.436, 19.102], [-3.8, 0.983, 20.109], [-2.252, 7.26, 20.16], [-6.89, 2.764, 20.091], [-1.469, 4.989, 20.301], [-6.14, 0.504, 20.29], [-4.598, 6.796, 20.301], [-3.845, 4.498, 20.481], [-0.731, 2.706, 20.456], [-5.406, -1.775, 20.463], [-2.506, 6.804, 21.52], [-7.142, 2.368, 21.458], [-4.049, 0.565, 21.476], [-7.564, -1.953, 21.583], [-6.038, 4.344, 21.533], [-2.867, 2.546, 21.513]]}}], "notes_on_the_results": {"notes": ["the search could add or remove atoms at the chemical potentials given, as if from a reservoir, and the interface energy includes what that gained; had the two crystals been their only source, with pure elements left over, the same cells would give 2.57 J/m², or less if those elements reacted in turn"]}, "run_times": ["structure search with the learned potential PET-MAD, 4 runs (204 to 262 atoms): 1,332 to 1,934 s each on 16 vCPUs (AMD EPYC).", "r²SCAN relaxation in our DFT code, 3 runs (220 to 262 atoms): 682 to 1,548 s each on 16 vCPUs (Intel Xeon).", "r²SCAN single point in our DFT code (220 atoms): 2,300 s on 16 vCPUs (AMD EPYC).", "r²SCAN single point in our DFT code, 2 runs (231 to 262 atoms): 221 to 245 s each on 16 vCPUs (AMD EPYC)."]}